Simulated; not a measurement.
{"formula": "MgSn2O3", "space_group": "Pnma", "property": "shifts of the vibrations at Γ with pressure", "method": {"name": "harmonic modes at Γ, from force constants by perturbation theory in r²SCAN, in cells with 2% less and more volume, with the shape and atoms relaxed", "program": "The DFT code, with our own scripts for the modes and their slopes", "known_error": "In our tests on 14 insulators without moments, half of 62 measured slopes, all under 10 cm⁻¹ per GPa, were met within 0.4, and nine in ten within 1.1."}, "notes": ["A Grüneisen parameter is −d ln ν/d ln V, and a slope is that times the frequency over the bulk modulus, both at zero pressure and 0 K.", "Under 50 cm⁻¹ neither a Grüneisen parameter nor a slope counts as a value, since a small error in the forces can change them much.", "In our tests, two codes' Grüneisen parameters differed by up to 0.15 for lines above 170 cm⁻¹, and mostly by up to 0.4 for those from 90 to 150, and none under 90 was compared. For a line near 90 cm⁻¹ that pressure softens fast, they were −5.9 and −4.4.", "Polar modes are taken at their transverse frequencies.", "The values leave out spin–orbit coupling.", "The remaining notes are on the crystal's structure and ground state.", "The gap in r²SCAN is typically 20 to 30% too narrow, by our tests."], "structure": {"cell": {"a": 6.298, "b": 3.62, "c": 16.485}, "sites": [["Mg", "4c", 0.2205, 0.25, 0.1681], ["Sn", "4c", 0.2677, 0.25, 0.5037], ["Sn", "4c", 0.3571, 0.25, 0.8326], ["O", "4c", 0.0409, 0.25, 0.2675], ["O", "4c", 0.088, 0.25, 0.0513], ["O", "4c", 0.1771, 0.25, 0.6346]], "relaxed_in": "r²SCAN", "starting_structure": "a calculated one from the Open Quantum Materials Database"}, "values": {"highest_mode_slope_cm-1_per_GPa": 7.6, "highest_mode_gruneisen_parameter": 0.63, "least_gruneisen_parameter_of_modes_from_50_cm-1": 0.02, "modes": [{"frequency_cm-1": 41, "symmetry": "B1u", "allowed_in": "infrared", "gruneisen_parameter": null, "slope_cm-1_per_GPa": null, "kinetic_energy_and_motion": "Sn 85%"}, {"frequency_cm-1": 56, "symmetry": "Ag", "allowed_in": "Raman", "gruneisen_parameter": 1.4, "slope_cm-1_per_GPa": 1.6, "kinetic_energy_and_motion": "Sn 71%, O 17%"}, {"frequency_cm-1": 61, "symmetry": "Au", "allowed_in": "neither Raman nor infrared", "gruneisen_parameter": 0.5, "slope_cm-1_per_GPa": 0.6, "kinetic_energy_and_motion": "Sn 87%"}, {"frequency_cm-1": 63, "symmetry": "B1g", "allowed_in": "Raman", "gruneisen_parameter": 0.6, "slope_cm-1_per_GPa": 0.8, "kinetic_energy_and_motion": "Sn 86%"}, {"frequency_cm-1": 67, "symmetry": "B2g", "allowed_in": "Raman", "gruneisen_parameter": 4.3, "slope_cm-1_per_GPa": 6.1, "kinetic_energy_and_motion": "Sn 76%"}, {"frequency_cm-1": 78, "symmetry": "B3u", "allowed_in": "infrared", "gruneisen_parameter": 2.3, "slope_cm-1_per_GPa": 3.8, "kinetic_energy_and_motion": "Sn 81%"}, {"frequency_cm-1": 81, "symmetry": "Ag", "allowed_in": "Raman", "gruneisen_parameter": 1.1, "slope_cm-1_per_GPa": 1.8, "kinetic_energy_and_motion": "Sn 88%"}, {"frequency_cm-1": 84, "symmetry": "B3g", "allowed_in": "Raman", "gruneisen_parameter": 0.2, "slope_cm-1_per_GPa": 0.3, "kinetic_energy_and_motion": "Sn 96%"}, {"frequency_cm-1": 85, "symmetry": "B3u", "allowed_in": "infrared", "gruneisen_parameter": 0.6, "slope_cm-1_per_GPa": 1.1, "kinetic_energy_and_motion": "Sn 89%"}, {"frequency_cm-1": 90, "symmetry": "Au", "allowed_in": "neither Raman nor infrared", "gruneisen_parameter": 0.4, "slope_cm-1_per_GPa": 0.7, "kinetic_energy_and_motion": "Sn 98%"}, {"frequency_cm-1": 91, "symmetry": "B2u", "allowed_in": "infrared", "gruneisen_parameter": 0.6, "slope_cm-1_per_GPa": 1.1, "kinetic_energy_and_motion": "Sn 97%"}, {"frequency_cm-1": 93, "symmetry": "B2g", "allowed_in": "Raman", "gruneisen_parameter": 1.3, "slope_cm-1_per_GPa": 2.6, "kinetic_energy_and_motion": "Sn 82%"}, {"frequency_cm-1": 96, "symmetry": "B1u", "allowed_in": "infrared", "gruneisen_parameter": 1.8, "slope_cm-1_per_GPa": 3.7, "kinetic_energy_and_motion": "Sn 82%"}, {"frequency_cm-1": 101, "symmetry": "B3u", "allowed_in": "infrared", "gruneisen_parameter": 1.5, "slope_cm-1_per_GPa": 3.2, "kinetic_energy_and_motion": "Sn 84%"}, {"frequency_cm-1": 115, "symmetry": "B2g", "allowed_in": "Raman", "gruneisen_parameter": 1.5, "slope_cm-1_per_GPa": 3.6, "kinetic_energy_and_motion": "Sn 84%"}, {"frequency_cm-1": 116, "symmetry": "Ag", "allowed_in": "Raman", "gruneisen_parameter": 1.4, "slope_cm-1_per_GPa": 3.4, "kinetic_energy_and_motion": "Sn 93%"}, {"frequency_cm-1": 117, "symmetry": "B3g", "allowed_in": "Raman", "gruneisen_parameter": 0.8, "slope_cm-1_per_GPa": 1.9, "kinetic_energy_and_motion": "Sn 97%"}, {"frequency_cm-1": 117, "symmetry": "B1g", "allowed_in": "Raman", "gruneisen_parameter": 0.7, "slope_cm-1_per_GPa": 1.8, "kinetic_energy_and_motion": "Sn 97%"}, {"frequency_cm-1": 130, "symmetry": "B1u", "allowed_in": "infrared", "gruneisen_parameter": 0.7, "slope_cm-1_per_GPa": 2.0, "kinetic_energy_and_motion": "Sn 87%"}, {"frequency_cm-1": 176, "symmetry": "B2g", "allowed_in": "Raman", "gruneisen_parameter": 1.16, "slope_cm-1_per_GPa": 4.4, "kinetic_energy_and_motion": "Sn 79%, Mg 16%"}, {"frequency_cm-1": 178, "symmetry": "Ag", "allowed_in": "Raman", "gruneisen_parameter": 1.35, "slope_cm-1_per_GPa": 5.1, "kinetic_energy_and_motion": "Sn 76%, Mg 18%"}, {"frequency_cm-1": 206, "symmetry": "B2u", "allowed_in": "infrared", "gruneisen_parameter": 0.32, "slope_cm-1_per_GPa": 1.4, "kinetic_energy_and_motion": "Mg 40%, O 39%, Sn 22%"}, {"frequency_cm-1": 211, "symmetry": "B1g", "allowed_in": "Raman", "gruneisen_parameter": 0.33, "slope_cm-1_per_GPa": 1.5, "kinetic_energy_and_motion": "Mg 44%, O 41%"}, {"frequency_cm-1": 219, "symmetry": "B2g", "allowed_in": "Raman", "gruneisen_parameter": 3.6, "slope_cm-1_per_GPa": 16.8, "kinetic_energy_and_motion": "O 37%, Mg 37%, Sn 26%; stretches Mg–O"}, {"frequency_cm-1": 223, "symmetry": "B1u", "allowed_in": "infrared", "gruneisen_parameter": 3.49, "slope_cm-1_per_GPa": 16.6, "kinetic_energy_and_motion": "Mg 57%, O 27%, Sn 16%; stretches Mg–O"}, {"frequency_cm-1": 229, "symmetry": "B3u", "allowed_in": "infrared", "gruneisen_parameter": 2.16, "slope_cm-1_per_GPa": 10.5, "kinetic_energy_and_motion": "Mg 80%; stretches Mg–O"}, {"frequency_cm-1": 231, "symmetry": "Ag", "allowed_in": "Raman", "gruneisen_parameter": 2.34, "slope_cm-1_per_GPa": 11.5, "kinetic_energy_and_motion": "Mg 61%, Sn 21%, O 18%; stretches Mg–O"}, {"frequency_cm-1": 231, "symmetry": "Au", "allowed_in": "neither Raman nor infrared", "gruneisen_parameter": 0.34, "slope_cm-1_per_GPa": 1.6, "kinetic_energy_and_motion": "Mg 54%, O 37%"}, {"frequency_cm-1": 238, "symmetry": "B3g", "allowed_in": "Raman", "gruneisen_parameter": 0.32, "slope_cm-1_per_GPa": 1.6, "kinetic_energy_and_motion": "Mg 61%, O 35%"}, {"frequency_cm-1": 248, "symmetry": "B1u", "allowed_in": "infrared", "gruneisen_parameter": 1.31, "slope_cm-1_per_GPa": 6.9, "kinetic_energy_and_motion": "O 44%, Mg 37%, Sn 18%"}, {"frequency_cm-1": 252, "symmetry": "B2g", "allowed_in": "Raman", "gruneisen_parameter": 0.95, "slope_cm-1_per_GPa": 5.1, "kinetic_energy_and_motion": "Mg 47%, O 27%, Sn 25%"}, {"frequency_cm-1": 271, "symmetry": "Ag", "allowed_in": "Raman", "gruneisen_parameter": 0.85, "slope_cm-1_per_GPa": 4.9, "kinetic_energy_and_motion": "O 76%"}, {"frequency_cm-1": 278, "symmetry": "B3u", "allowed_in": "infrared", "gruneisen_parameter": 1.11, "slope_cm-1_per_GPa": 6.6, "kinetic_energy_and_motion": "O 81%"}, {"frequency_cm-1": 315, "symmetry": "B3u", "allowed_in": "infrared", "gruneisen_parameter": 0.9, "slope_cm-1_per_GPa": 6.0, "kinetic_energy_and_motion": "O 54%, Mg 33%"}, {"frequency_cm-1": 317, "symmetry": "Ag", "allowed_in": "Raman", "gruneisen_parameter": 0.88, "slope_cm-1_per_GPa": 6.0, "kinetic_energy_and_motion": "O 41%, Mg 41%, Sn 17%"}, {"frequency_cm-1": 319, "symmetry": "Au", "allowed_in": "neither Raman nor infrared", "gruneisen_parameter": 0.64, "slope_cm-1_per_GPa": 4.3, "kinetic_energy_and_motion": "O 90%; stretches Sn–O"}, {"frequency_cm-1": 319, "symmetry": "B3g", "allowed_in": "Raman", "gruneisen_parameter": 0.63, "slope_cm-1_per_GPa": 4.3, "kinetic_energy_and_motion": "O 92%; stretches Sn–O"}, {"frequency_cm-1": 332, "symmetry": "B2u", "allowed_in": "infrared", "gruneisen_parameter": 0.45, "slope_cm-1_per_GPa": 3.2, "kinetic_energy_and_motion": "O 84%, Mg 15%; stretches Sn–O"}, {"frequency_cm-1": 333, "symmetry": "B1g", "allowed_in": "Raman", "gruneisen_parameter": 0.43, "slope_cm-1_per_GPa": 3.0, "kinetic_energy_and_motion": "O 81%, Mg 18%; stretches Sn–O"}, {"frequency_cm-1": 353, "symmetry": "B1u", "allowed_in": "infrared", "gruneisen_parameter": 0.24, "slope_cm-1_per_GPa": 1.8, "kinetic_energy_and_motion": "O 69%, Mg 21%; stretches Sn–O"}, {"frequency_cm-1": 357, "symmetry": "B2g", "allowed_in": "Raman", "gruneisen_parameter": 0.28, "slope_cm-1_per_GPa": 2.1, "kinetic_energy_and_motion": "O 90%; stretches Sn–O"}, {"frequency_cm-1": 357, "symmetry": "Ag", "allowed_in": "Raman", "gruneisen_parameter": 0.25, "slope_cm-1_per_GPa": 1.9, "kinetic_energy_and_motion": "O 93%; stretches Sn–O"}, {"frequency_cm-1": 372, "symmetry": "B2u", "allowed_in": "infrared", "gruneisen_parameter": 0.88, "slope_cm-1_per_GPa": 7.0, "kinetic_energy_and_motion": "O 86%; stretches Sn–O"}, {"frequency_cm-1": 373, "symmetry": "Au", "allowed_in": "neither Raman nor infrared", "gruneisen_parameter": 0.88, "slope_cm-1_per_GPa": 7.0, "kinetic_energy_and_motion": "O 88%; stretches Sn–O"}, {"frequency_cm-1": 375, "symmetry": "B1u", "allowed_in": "infrared", "gruneisen_parameter": 0.85, "slope_cm-1_per_GPa": 6.8, "kinetic_energy_and_motion": "O 82%; stretches Mg–O and Sn–O"}, {"frequency_cm-1": 382, "symmetry": "B3u", "allowed_in": "infrared", "gruneisen_parameter": 0.02, "slope_cm-1_per_GPa": 0.2, "kinetic_energy_and_motion": "O 77%; stretches Sn–O"}, {"frequency_cm-1": 383, "symmetry": "B2g", "allowed_in": "Raman", "gruneisen_parameter": 0.18, "slope_cm-1_per_GPa": 1.5, "kinetic_energy_and_motion": "O 63%, Mg 29%; stretches Sn–O"}, {"frequency_cm-1": 395, "symmetry": "B3u", "allowed_in": "infrared", "gruneisen_parameter": 0.4, "slope_cm-1_per_GPa": 3.4, "kinetic_energy_and_motion": "O 86%; stretches Sn–O"}, {"frequency_cm-1": 399, "symmetry": "B1u", "allowed_in": "infrared", "gruneisen_parameter": 0.39, "slope_cm-1_per_GPa": 3.3, "kinetic_energy_and_motion": "O 83%"}, {"frequency_cm-1": 412, "symmetry": "Ag", "allowed_in": "Raman", "gruneisen_parameter": 0.22, "slope_cm-1_per_GPa": 1.9, "kinetic_energy_and_motion": "O 85%; stretches Sn–O"}, {"frequency_cm-1": 430, "symmetry": "B1u", "allowed_in": "infrared", "gruneisen_parameter": 0.1, "slope_cm-1_per_GPa": 0.9, "kinetic_energy_and_motion": "O 80%; stretches Sn–O"}, {"frequency_cm-1": 440, "symmetry": "B2g", "allowed_in": "Raman", "gruneisen_parameter": 0.56, "slope_cm-1_per_GPa": 5.2, "kinetic_energy_and_motion": "O 92%; stretches Sn–O"}, {"frequency_cm-1": 447, "symmetry": "B3u", "allowed_in": "infrared", "gruneisen_parameter": 0.51, "slope_cm-1_per_GPa": 4.8, "kinetic_energy_and_motion": "O 89%; stretches Sn–O and Mg–O"}, {"frequency_cm-1": 448, "symmetry": "Ag", "allowed_in": "Raman", "gruneisen_parameter": 0.62, "slope_cm-1_per_GPa": 5.9, "kinetic_energy_and_motion": "O 81%, Mg 17%; stretches Sn–O and Mg–O"}, {"frequency_cm-1": 452, "symmetry": "B3g", "allowed_in": "Raman", "gruneisen_parameter": 0.96, "slope_cm-1_per_GPa": 9.3, "kinetic_energy_and_motion": "O 94%; stretches Sn–O"}, {"frequency_cm-1": 452, "symmetry": "B1g", "allowed_in": "Raman", "gruneisen_parameter": 0.96, "slope_cm-1_per_GPa": 9.3, "kinetic_energy_and_motion": "O 94%; stretches Sn–O"}, {"frequency_cm-1": 487, "symmetry": "B2g", "allowed_in": "Raman", "gruneisen_parameter": 0.7, "slope_cm-1_per_GPa": 7.3, "kinetic_energy_and_motion": "O 91%; stretches Sn–O"}, {"frequency_cm-1": 487, "symmetry": "B3u", "allowed_in": "infrared", "gruneisen_parameter": 0.66, "slope_cm-1_per_GPa": 6.9, "kinetic_energy_and_motion": "O 66%, Mg 30%; stretches Mg–O"}, {"frequency_cm-1": 500, "symmetry": "Ag", "allowed_in": "Raman", "gruneisen_parameter": 0.81, "slope_cm-1_per_GPa": 8.6, "kinetic_energy_and_motion": "O 72%, Mg 28%; stretches Mg–O"}, {"frequency_cm-1": 534, "symmetry": "B1u", "allowed_in": "infrared", "gruneisen_parameter": 0.56, "slope_cm-1_per_GPa": 6.3, "kinetic_energy_and_motion": "O 82%; stretches Mg–O"}, {"frequency_cm-1": 542, "symmetry": "B2g", "allowed_in": "Raman", "gruneisen_parameter": 0.45, "slope_cm-1_per_GPa": 5.2, "kinetic_energy_and_motion": "O 95%; stretches Sn–O"}, {"frequency_cm-1": 547, "symmetry": "Ag", "allowed_in": "Raman", "gruneisen_parameter": 0.52, "slope_cm-1_per_GPa": 6.0, "kinetic_energy_and_motion": "O 96%; stretches Sn–O"}, {"frequency_cm-1": 557, "symmetry": "B1u", "allowed_in": "infrared", "gruneisen_parameter": 0.54, "slope_cm-1_per_GPa": 6.5, "kinetic_energy_and_motion": "O 87%; stretches Sn–O and Mg–O"}, {"frequency_cm-1": 565, "symmetry": "B3u", "allowed_in": "infrared", "gruneisen_parameter": 0.45, "slope_cm-1_per_GPa": 5.5, "kinetic_energy_and_motion": "O 92%; stretches Sn–O"}, {"frequency_cm-1": 565, "symmetry": "Au", "allowed_in": "neither Raman nor infrared", "gruneisen_parameter": 0.7, "slope_cm-1_per_GPa": 8.4, "kinetic_energy_and_motion": "O 73%, Mg 27%; stretches Mg–O"}, {"frequency_cm-1": 565, "symmetry": "B2u", "allowed_in": "infrared", "gruneisen_parameter": 0.7, "slope_cm-1_per_GPa": 8.4, "kinetic_energy_and_motion": "O 73%, Mg 27%; stretches Mg–O"}, {"frequency_cm-1": 566, "symmetry": "B3g", "allowed_in": "Raman", "gruneisen_parameter": 0.7, "slope_cm-1_per_GPa": 8.5, "kinetic_energy_and_motion": "O 73%, Mg 26%; stretches Mg–O"}, {"frequency_cm-1": 566, "symmetry": "B1g", "allowed_in": "Raman", "gruneisen_parameter": 0.71, "slope_cm-1_per_GPa": 8.6, "kinetic_energy_and_motion": "O 74%, Mg 26%; stretches Mg–O"}, {"frequency_cm-1": 569, "symmetry": "B2g", "allowed_in": "Raman", "gruneisen_parameter": 0.63, "slope_cm-1_per_GPa": 7.6, "kinetic_energy_and_motion": "O 66%, Mg 34%; stretches Mg–O"}], "bulk_modulus_GPa": 47, "percent_change_of_axes_for_1_percent_of_volume": {"a": 0.67, "b": -0.01, "c": 0.34}}, "ground_state": {"method": "r²SCAN", "program": "dft", "energy_above_hull_meV_per_atom": 101, "magnetic_order": "none"}, "notes_on_the_results": {"notes": ["A separate calculation of its harmonic spectrum, by frozen waves, found no imaginary mode at its own wavevectors."]}, "run_times": {"this_property": ["r²SCAN relaxation in a fixed cell, 8 runs (24 atoms, 100 k-points): from 18 s (3 steps) to 28 s (5 steps) on 16 vCPUs (AMD EPYC), summing to 3.1 min.", "r²SCAN DFPT Γ-point phonons with their ground state, 3 runs (24 atoms, 48 k-points): 1.7 to 1.9 min each on 16 vCPUs (Intel Xeon), summing to 5.5 min.", "Together these used 2.3 vCPU-hours."]}}